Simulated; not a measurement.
{"material": "amorphous Zr₃₆Hf₂₆Nb₂₃Al₁₅ oxide", "nominal_atomic_percent": {"Al": 4.93, "Hf": 8.55, "Nb": 7.57, "O": 67.11, "Zr": 11.84}, "how_its_cells_were_made": "The learned potential PET-MAD-S 1.6 cooled 6 melts of about 99 atoms (starting temperature 4200 to 4500 K) at 93 to 99 K/ps, with its pressure corrected to DFT's, to 45% of their starting temperature, and then to 300 K in a few ps. VASP, in r²SCAN+rVV10 without spin, then relaxed each glass's atoms and volume at 0 K. Springs kept the hot anions from pairing. So fast a quench leaves more disorder than a real glass has, and the composition may really crystallise or unmix.", "cells": 6, "density": {"method": "The volume that VASP's r²SCAN+rVV10 gave after the learned potential's quench.", "known_error": "It was 4% from the measured density (root mean square) in 45 oxide glasses and dense films.", "g_per_cm3": 6.09}, "thermal_conductivity": {"method": "Calculated by the harmonic theory of Allen and Feldman, in r²SCAN+rVV10 without spin, by our plane-wave PAW DFT code. That relaxed each cell's atoms again at its volume, to 0.003 eV/Å, and found its force constants by perturbation theory, at 500 eV and Γ. They were interpolated to 4×4×4 wavevectors, with the long-ranged forces of the Born charges. A mode's diffusivity sums its couplings to the others by the heat flux, and we gave that sum's delta function a Gaussian's standard deviation of 1.2 meV, which is four spacings of the lower half of the modes. The modes have Bose–Einstein statistics, and the structure is frozen at every temperature. Anharmonicity, the long free paths of sound waves, any electrons' heat and a film's interfaces are left out.", "known_error": "It usually reads low, and it failed its check on films. For about 55 bulk oxide glasses at room temperature, it gave a median 0.8 of the measured value, and 0.65 to 1.1 for eight in ten. About a quarter of those were measured as diffusivities, which we multiplied by our own heat capacities. For 19 oxide and nitride films the median was 0.8 too, but that range was 0.5 to 1.6, and it predicted the changes between one laboratory's films no better than assuming none. In–Zn and In–Ga–Zn oxides read 0.45 to 0.75, and no oxide of Hf or Zr could be checked. Other temperatures are nearly unchecked, and the cold values can be much lower still, as Si₃N₄'s was at 100 K.", "numerical_tests": "In tests on three to fourteen oxide cells each, other k-points, a higher cutoff or HSE06 moved the value at 300 K by under 2%. Twice the atoms moved Al₂O₃'s by 2%, and SiO₂'s by −1 ± 8%. VASP's force constants, with our own sum, agreed within 3% in two cells.", "cautions": ["Some of these results are doubtful; see the notes after them."], "at_300_k_w_per_m_k": 0.919, "its_standard_error_over_the_cells": 0.02, "by_cell_at_300_k_w_per_m_k": {"1": 0.944, "2": 0.825, "3": 0.951, "4": 0.897, "5": 0.931, "6": 0.966}, "thermal_diffusivity_at_300_k_mm2_per_s": 0.371, "by_temperature_w_per_m_k": {"100 K": 0.425, "150 K": 0.607, "200 K": 0.745, "250 K": 0.846, "300 K": 0.919, "400 K": 1.01, "500 K": 1.06, "600 K": 1.1}, "notes_on_the_results": {"cautions": ["In cells 2, 3 and 6, some interpolated modes away from Γ are imaginary, and are left out."]}}, "minimum_thermal_conductivity": {"method": "Cahill and Pohl's formula, for comparison, with the speeds of sound from Voigt's averages of VASP's r²SCAN+rVV10 elastic constants. For those a learned potential proposed how the ions follow a strain.", "known_error": "For about 75 oxides and nitrides, the value at 300 K was a median 1.0 times the measured one, and 0.7 to 1.6 for eight in ten. Such cells' Young's moduli average about a fifth under the measured ones, so the speeds are probably a tenth low.", "longitudinal_and_transverse_speeds_km_per_s": [5.5, 2.86], "at_300_k_w_per_m_k": 1.0, "at_high_temperature_w_per_m_k": 1.2}, "thermodynamics": {"method": "Our harmonic sums over the same r²SCAN+rVV10 modes of our DFT code, at constant volume.", "known_error": "They weren't checked against measurements. They leave out anharmonicity, expansion, the glass transition and the configurational entropy.", "heat_capacity_j_per_g_k": {"100 K": 0.155, "150 K": 0.243, "200 K": 0.313, "250 K": 0.367, "300 K": 0.406, "400 K": 0.457, "500 K": 0.487, "600 K": 0.505}, "vibrational_entropy_at_300_k_j_per_k_and_mole_of_atoms": 18.3, "zero_point_energy_mev_per_atom": 72.3}, "vibrations": {"method": "Our sums over the same harmonic r²SCAN+rVV10 modes and Allen–Feldman diffusivities of our DFT code, with the cells pooled. A participation ratio is 1 where all atoms share a mode's energy equally.", "known_error": "They weren't checked against measurements. In four cells of various glasses, VASP's wavenumbers agreed within about 5 cm⁻¹ (root mean square). So small a cell describes the lowest band poorly, and overstates a localised mode's participation ratio.", "columns": ["per cent of the modes", "their mean diffusivity in mm²/s", "per cent of the conductivity at 300 K", "their mean participation ratio at Γ", "per cent of the infrared intensity at Γ, by the Born charges of every cell"], "by_wavenumber_per_cm": {"0 to 50": [1.2, 1.111, 5.0, 0.15, 0.1], "50 to 100": [5.8, 0.569, 12.0, 0.23, 0.7], "100 to 150": [8.2, 0.45, 13.1, 0.28, 1.4], "150 to 200": [8.4, 0.399, 11.6, 0.37, 3.1], "200 to 250": [8.5, 0.36, 10.1, 0.41, 6.1], "250 to 300": [8.3, 0.336, 8.8, 0.42, 8.6], "300 to 350": [7.6, 0.315, 7.2, 0.42, 9.8], "350 to 400": [7.3, 0.302, 6.2, 0.4, 11.1], "400 to 450": [7.4, 0.309, 6.0, 0.38, 12.6], "450 to 500": [6.8, 0.308, 5.1, 0.37, 10.6], "500 to 550": [6.3, 0.287, 4.0, 0.32, 8.8], "550 to 600": [5.3, 0.297, 3.2, 0.3, 8.0], "600 to 650": [4.6, 0.295, 2.5, 0.29, 5.8], "650 to 700": [3.6, 0.318, 1.9, 0.29, 3.6], "700 to 750": [3.3, 0.317, 1.5, 0.26, 2.9], "750 to 800": [2.9, 0.272, 1.0, 0.2, 2.5], "800 to 850": [2.2, 0.238, 0.6, 0.15, 1.9], "850 to 900": [1.5, 0.15, 0.2, 0.08, 1.2], "900 to 950": [0.8, 0.088, 0.1, 0.05, 1.2], "950 to 1000": [0.1, 0.134, 0.0, null, 0.0]}}, "dielectric_response": {"method": "Perturbation theory in r²SCAN+rVV10 by our DFT code, on a shifted 2×2×2 mesh, with the ions' part from the harmonic modes at Γ. One soft mode can dominate that part in a cell, so these are medians over every cell.", "known_error": "These weren't themselves checked against measurements. In 356 oxide cells both constants were a median 2% above those of a method in VASP, whose static constant erred by about 25% against measured oxides. That one was 1.6 to 1.8 times too high for five of nine films with much La or Zr, and only 0.4 to 0.6 of the four highest measured constants, those of Nb₂O₅, SrTa₂O₆, LaLuO₃ and a bismuth borate.", "electronic_dielectric_constant": 4.45, "static_dielectric_constant": 20.6, "mean_born_charges_e": {"Al": 3.15, "Hf": 5.12, "Nb": 5.89, "O": -2.45, "Zr": 5.13}}, "run_times": ["r²SCAN+rVV10 relaxation, perturbation theory with a field and Allen–Feldman sums in our DFT code, 6 runs (98 to 100 atoms): 484 to 759 s each on 16 vCPUs (AMD EPYC)."]}